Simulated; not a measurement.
{"formula": "BaBiBO4", "space_group": "P2_1/m", "property": "effective masses", "method": {"name": "r²SCAN without spin–orbit coupling or phonons, as the bare bands' conductivity masses, averaged over each edge's carriers at 300 K", "program": "The DFT code and BoltzTraP2 26.3.1"}, "notes": ["A carrier's mass is the harmonic mean over directions.", "The distance to the next band is the least at one k-point, among the states within 0.1 eV of the edge.", "Spin–orbit coupling on its heavy atoms can change the masses markedly.", "Coordinates of k are in the reciprocal axes of the conventional cell.", "The remaining notes are on the crystal's structure and ground state.", "With spin–orbit coupling a gap in r²SCAN is usually too narrow, so it needn't be nearer the real one than the gap without."], "caution": "Some of these results are doubtful; see the notes after them.", "structure": {"cell": {"a": 5.831, "b": 5.291, "c": 7.359, "beta": 112.97}, "sites": [["Ba", "2e", 0.2058, 0.25, 0.4595], ["Bi", "2e", 0.2712, 0.25, 1.0064], ["B", "2e", 0.7541, 0.25, 0.7962], ["O", "2e", 0.9109, 0.25, 0.0194], ["O", "2e", 0.921, 0.25, 0.6873], ["O", "4f", 0.4053, 0.522, 0.2509]], "relaxed_in": "r²SCAN", "starting_structure": "a calculated one from the Alexandria database"}, "values": {"electron_mass_mₑ": 0.71, "electron_masses_by_direction_mₑ": {"along a": 0.44, "along b": 0.59, "normal to the ab plane": 3.5}, "electron_density_of_states_mass_mₑ": 1.5, "effective_density_of_conduction_states_at_300_K_per_cm3": 4.5e+19, "conduction_bottom_at": "near k = (0.5, 0.35, −0.5)", "distance_to_the_next_conduction_band_eV": 0.29, "hole_mass_mₑ": 3.2, "hole_masses_by_direction_mₑ": {"at 11° from a": 1.5, "along b": 5.2, "at 11° from the normal to the ab plane": 11}, "hole_density_of_states_mass_mₑ": 5.5, "effective_density_of_valence_states_at_300_K_per_cm3": 3.2e+20, "valence_top_at": "near k = (0.5, 0.2, 0)", "distance_to_the_next_valence_band_eV": 0.23}, "ground_state": {"method": "r²SCAN", "program": "dft", "energy_above_hull_meV_per_atom": 79, "magnetic_order": "none"}, "notes_on_the_results": {"notes": ["The remaining notes are on the crystal's structure and ground state.", "The crystal lies 79 meV per atom above another structure of this formula, one from the Materials Project in space group Pnma.", "Without spin–orbit coupling, a wide gap in r²SCAN of an oxide of Bi is typically within about 10% of the measured edge of absorption."], "on_the_method": {"known_error": "We have no test on bands as narrow as its holes', whose masses depend strongly on the functional, and whose real carriers often hop as small polarons."}}, "run_times": {"this_property": ["r²SCAN single point with band energies, 5 runs (14 atoms, 48 k-points): from 9 s (bands at 280 k-points) to 24 s (bands at 77 k-points) on 16 vCPUs, summing to 73 s.", "r²SCAN single point with band energies, 2 runs (14 atoms, 48 k-points): 8 s (bands at 2 k-points) and 17 s (bands at 23 k-points) on 4 vCPUs (Intel Xeon).", "BoltzTraP2, band interpolation and Boltzmann transport (14 atoms, 4 bands, 607 irreducible k-points): 30 s on 4 vCPUs (AMD EPYC).", "Together these used 23 vCPU-minutes."]}}